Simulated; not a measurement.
{"formula": "NaBa3TaO6", "space_group": "R-3c", "property": "point defect", "of": {"defect": "Na on Ba's site"}, "method": {"name": "r²SCAN supercell at one k-point, searched from several starting structures in PBEsol, relaxed in VASP, given its energies by single points in our DFT code, corrected for its size, and set against HSE06's band edges", "program": "VASP 6.6.1 for the supercells' structures, with our DFT code for their energies, our DFT code for the band edges and the permittivity, and pydefect 0.10.1 for the correction", "known_error": "This sort of defect wasn't checked systematically, but donors' levels deeper than 0.1 eV were 0.4 eV from measured ones on average, and anion vacancies' 0.6 eV, and localised holes were up to 0.8 eV too deep; formation energies were 0.5 eV off for Schottky and Frenkel pairs, nearly all in halides, and a like calculation of neutral oxygen vacancies was 0.8 eV off. All those tests but the oxygen vacancies' had VASP's energies for the supercells, and not our DFT code's. The cells weren't relaxed again in our DFT code, which would usually change the energies only slightly. A capture's relaxation and emission peak are more sensitive to that."}, "notes": ["Charges from +1 to −1 were calculated, in a supercell of 66 atoms whose images lie 10.3 Å apart. There, at one mean-value k-point, away from Γ, VASP relaxed eleven defect structures with PBEsol, and then, with r²SCAN, the best at each charge that the defect held. A relaxation stops, often at its first step in the second functional, once it is predicted to gain under 4 meV more in the first or 8 meV in the second, and that gain is counted. One that runs out of steps may have up to 50 meV left. The size correction (after Kumagai and Oba) uses a static permittivity of 15 to 22 by axis.", "The remaining notes are on the crystal's structure and ground state.", "In a wide-gap oxide of Ti, V, Nb, Ta, Mo or W, the gap in r²SCAN is typically 0 to 15% below the measured edge of absorption, by our tests."], "caution": "Some of these results are doubtful; see the notes after them.", "structure": {"cell": {"a": 10.296, "c": 11.936}, "sites": [["Na", "6a", 0, 0, 0.25], ["Ba", "18e", 0.3513, 0, 0.25], ["Ta", "6b", 0, 0, 0], ["O", "36f", 0.0202, 0.1683, 0.4021]], "relaxed_in": "r²SCAN", "starting_structure": "a calculated one from the Materials Project"}, "values": {"host_band_gap_eV": 4.92, "stable_charges": null, "transition_levels": [{"charges": "+1/0", "above_valence_band_eV": null, "below_conduction_band_eV": null}, {"charges": "0/-1", "above_valence_band_eV": null, "below_conduction_band_eV": null}], "formation_energy_with_fermi_level_at_valence_band_top_eV": {"+1": null, "0": 1.49, "-1": 2.55}, "formation_energy_with_fermi_level_in_mid_gap_eV": 0.09, "growth_for_these_energies": {"favours_the_defect": "most", "chemical_potentials_from_elements_at_0_K_eV": {"Na": -1.49, "Ba": -4.48}, "in_equilibrium_with": ["O₂ gas at 1000 K and 1 bar", "solid Na₃TaO₄ (structure by analogy)", "solid Na₅TaO₅ from the Materials Project"]}, "opposite_growth": {"chemical_potentials_from_elements_at_0_K_eV": {"Na": -0.44, "Ba": -0.24}, "in_equilibrium_with": ["elemental Ta", "solid BaO from the Materials Project", "solid Ba₄Ta₂O₉ from the Materials Project"], "adds_to_formation_energy_eV": 3.2}, "unpaired_electrons": {"+1": null, "0": 1, "-1": 0}, "capture_of_a_carrier": {"charge_before": 0, "captures": "electron", "zero_phonon_line_eV": 3.86, "relaxation_energy_eV": 1.18, "mean_phonon_energy_meV": 48, "huang_rhys_factor": 24.6, "classical_barrier_to_nonradiative_capture_eV": 1.53, "emission_peak_if_radiative_eV": 2.68, "emission_width_at_300_K_eV": 0.65}}, "ground_state": {"method": "r²SCAN", "program": "our DFT code", "energy_above_hull_meV_per_atom": 0, "magnetic_order": "none"}, "notes_on_the_results": {"notes": ["Aligned by the mean electrostatic potential, HSE06's valence-band top lies 0.72 eV below r²SCAN's, and its conduction-band bottom 0.35 eV above r²SCAN's, whose gap is 3.85 eV with the supercell's settings. These values leave out spin–orbit coupling, which hardly changes the ground state's gap. Unless it is said below, a deep level stays put while those edges move, so its depth changes by that edge's shift.", "The formation energies and levels are from single points in our DFT code with r²SCAN, at the same k-point, on the structures that VASP relaxed: the perfect cell's and the defect's at charges of +1 and −1, and also as the trapped hole distorts it. The elements' energies are our DFT code's too, as the chemical potentials are. The structures, the spins, the orbitals that decide which states count and the relaxation that follows a capture are VASP's. So are r²SCAN's own gap and band edges above, and the energy by which the perfect crystal traps a carrier, which therefore compares only roughly with the energies here.", "The level (+1/0) isn't settled, since if the localised hole comes out too deep, it comes out too near the valence band. At the level (0/−1) the hole is localised on a pair of O that were 2.84 Å apart. Its energy is taken from the orbital that it empties, in the distorted cell with that orbital filled, since r²SCAN would spread it out, and moves with the valence-band top from r²SCAN to HSE06.", "At a charge of −1, it has 5 O at 2.48 to 2.99 Å, where Ba had 8 O at 2.70 to 3.00 Å (of which 3 O are now 3.06 to 3.46 Å away), and lies 0.4 Å off the site. At a charge of +1, it has 5 O at 2.43 to 3.06 Å, where Ba had 8 O at 2.70 to 3.00 Å (of which 3 O are now 2.97 to 3.29 Å away), and lies 0.4 Å off the site, and one O atom has moved 0.9 Å off its site, and two O have formed a bond of 1.53 Å. At a charge of 0 the defect has the localised hole. It is shared by two O, which close from 2.84 to 2.47 Å and hold 51% and 38% of its orbital.", "At a charge of 0 the defect can capture an electron from the conduction-band bottom, which frees 3.86 eV. The atoms then move, by 3.4 amu^½ Å in mass-weighted distance, and give 1.18 eV to phonons, so the emission peaks at 2.68 eV. Of that relaxation, 0.33 eV is the correction for the cell's size, mostly for the ions' polarisation beyond it. The motion and its forces are only those within the cell. By the forces that set off that motion, the phonons' mean energy is 48 meV, and so the Huang–Rhys factor is 25. That makes the band 0.56 eV wide at half its height in the cold, and 0.65 eV at 300 K. The two states' parabolas cross 1.5 eV up, which is the classical barrier to capture without light. Any error in HSE06's gap passes into these energies. Stiff modes rule the phonons' mean energy, so the Huang–Rhys factor is a lower bound. In our tests in GaN, this method's emission peaks were 0.15 to 0.9 eV too low.", "By this method a hole also traps itself in the perfect crystal, by 0.68 eV, so no more than the rest of its depth binds it to the defect.", "O₂ is taken as no richer than at 1000 K and 1 bar, and all else is at 0 K. With the Fermi level less than 2.38 eV below the conduction-band bottom its energy is below zero, so it would form until it had pushed the Fermi level back.", "The charge 0 is stable by only 0.27 eV, which is within this method's error, so it may not be stable at all. This Na has no valence electron left to give once the defect's charge is −1, so at +1 the further holes are on the host's atoms. Only the nearest neighbours are listed, so longer bonds may be left out. In such a compound of Ta, HSE06's gap may be too wide as well as too narrow, and the levels' depths err with it. The edges' error also passes into the formation energies of charged states, and of those with a shallow or localised carrier.", "With two or more holes, this defect may have a lower structure than the search found, since two O atoms can then bond, and not every pair was tried. So the values that this is likeliest to change aren't given, and the others are for the structures that were found.", "At one or more charges, the potentials at the distant atoms, on which the correction for the supercell's size is aligned, disagree among themselves. So that correction is unusually uncertain there, and the values that it's likeliest to spoil aren't given."]}, "run_times": {"this_property": ["Our DFT code, r²SCAN single point (22 atoms, 32 k-points): 14 s on 4 vCPUs (Intel Xeon).", "Our DFT code, HSE06 single point with band energies (22 atoms, 3×3×3 k-mesh, bands at 1 k-point): 92 s on 16 vCPUs (Intel Xeon).", "Our DFT code, r²SCAN single point with band energies (22 atoms, 54 k-points, bands at 4 k-points): 16 s on 4 vCPUs (Intel Xeon).", "Our DFT code, r²SCAN DFPT Γ-point phonons, permittivity and Born charges with their ground state (22 atoms, 32 k-points, further k-points of its own for the field's response): 48 s on 16 vCPUs (AMD EPYC).", "pydefect, finite-size charge corrections, 24 runs: 2 to 5 s each on 4 vCPUs, summing to 67 s.", "Our DFT code, r²SCAN single point, 4 runs (66 atoms, 1 k-point): from 11 s to 65 s (charged cell) on 4 vCPUs, summing to 2.7 min.", "Our DFT code, r²SCAN single point with band energies (22 atoms, 54 k-points, bands at 13 k-points): 40 s on 4 vCPUs (Intel Xeon).", "Its runs, timed or not, include those on the perfect crystal, and any on an element, but not those behind its hull of competing phases."]}}